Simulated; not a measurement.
{"formula": "Sc4HfNi5", "space_group": "P4/mmm", "property": "Bader charges", "method": {"name": "r²SCAN, with Bader's analysis of the density", "program": "our DFT code", "known_error": "In our tests on over 100 crystals, our DFT code's and VASP's mean charges of an element differed by 0.01 e in the median, and by about 0.3 e at most, in perchlorates, where our DFT code's match a calculation with all the electrons."}, "notes": ["Sites are numbered by element in the order of the structure's list, and are given only where an element's atoms differ by 0.05 e or more.", "A Bader charge is not an oxidation state: in a salt it's usually smaller, and in an alloy it also counts how the atoms share the space.", "Our own script averages the atoms' charges, and gives any maximum of the density on a bond between two like atoms of a non-metal or metalloid to those atoms.", "Electrons between the atoms, as in an electride, count as an atom's unless the density has a maximum there.", "The values leave out spin–orbit coupling."], "values": {"mean_charges_e": {"Sc": 1.49, "Hf": 1.45, "Ni": -1.48}, "charges_of_unlike_sites_e": {"Ni1": -1.49, "Ni2": -1.43, "Ni3": -1.53}, "mean_basin_volumes_Å3": {"Sc": 10.9, "Hf": 13.8, "Ni": 19.9}}, "structure": {"cell": {"a": 3.153, "c": 15.787}, "sites": [["Sc", "2g", 0, 0, 0.2026], ["Sc", "2g", 0, 0, 0.4006], ["Hf", "1a", 0, 0, 0], ["Ni", "1d", 0.5, 0.5, 0.5], ["Ni", "2h", 0.5, 0.5, 0.0936], ["Ni", "2h", 0.5, 0.5, 0.3007]], "relaxed_in": "r²SCAN", "starting_structure": "a calculated one from the Alexandria database"}, "ground_state": {"method": "r²SCAN", "program": "our DFT code", "energy_above_hull_meV_per_atom": 16, "magnetic_order": "none"}, "run_times": {"this_property": ["Our DFT code, r²SCAN single point with Bader charges (10 atoms, 576 k-points): 22 s on 4 vCPUs (AMD EPYC)."]}}